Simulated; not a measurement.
{"material": "amorphous SiO₂/largely crystalline HfO₂ with an oxide layer of 75% Ba and 25% Yb", "family": "dipole layers between amorphous silica and largely crystalline hafnia", "design": {"dopant": "Yb", "codopant": "Ba", "share": 75}, "added_cations_1e14_per_cm2": {"Ba": 5.44, "Yb": 1.81}, "method": "Learned potentials made this structure. NEP89 quenched the two films, and PET-MAD relaxed them, and then, with every mass set to 25 u, melted the middle of the stack at 5000 K, held it at 3200 K for 4.5 ps, cooled it to 1400 K in 9 ps and then to 100 K, and relaxed it. r²SCAN in VASP at 420 eV (PAW, Γ point, dipole correction) then relaxed it for up to 12 steps, towards 0.12 eV/Å. Atoms tagged 0 stayed where the potentials put them, and those tagged 2 moved as one body. A threshold shift is the vacuum step of a blank, which is the same stack with a layer of HfO₂, less this stack's. The learned potential is poor for open 4f shells, so it melted Lu in place of Yb, and only the DFT relaxation tells the two apart. There Yb is trivalent, with its 4f electrons held in the core, so their levels are left out of the gap. Our DFT code has no PAW file of Eu, Gd or Yb with 4f in the core, so VASP calculated these cells. The undoped ones are our DFT code's.", "check_against_measurements": "This method missed its check: for six elements, differences between mean shifts were 0.32 V off, where 0.25 was allowed and predicting no change gives 0.44. That supports a large change's direction, and not its size. The other quantities are unchecked. No measured shift was compared for Ba. No measured shift was compared for Yb.", "limits": "There is no silicon channel, gate metal or fixed charge, and the layer was put at the interface by hand. The potentials have no explicit long-range electrostatics. PET-MAD's energies favour large dipoles more than r²SCAN's do, so it probably exaggerates differences between layers. The slab's free faces can set its gap. The melt's height is fixed by an assumed volume for each oxide, which the added thickness mostly repeats.", "note": "This is one small glass. Its step scatters from glass to glass by 0.6 to 1.2 V, depending on the layer, so only the mean of many is a prediction. A state's shares are of its weight inside VASP's PAW spheres, and another division would give other shares.", "zero_of_the_shifts": "The blank only adds HfO₂ to HfO₂, which should shift nothing, yet its vacuum step lies 0.26 ± 0.05 V from that of the stack with no layer, for an unknown cause. So the zero of these shifts is unsure by about that much, and those from the blank were mostly more negative than the measured ones.", "threshold_shift_of_all_cells_V": {"mean": -1.179, "standard_error": 0.086, "cells": 127, "mean_from_the_stack_with_no_layer": -0.911}, "r2SCAN": {"vacuum_step_hafnia_less_silica_eV": 1.074, "slab_gap_eV": 3.321, "highest_filled_state_shares": {"Si": 0.0, "O": 0.95, "Hf": 0.05, "Ba": 0.0, "Yb": 0.0}, "lowest_empty_state_shares": {"Si": 0.38, "O": 0.58, "Hf": 0.0, "Ba": 0.03, "Yb": 0.01}, "threshold_shift_V": -3.156, "largest_force_left_eV_per_angstrom": 0.057, "dopants": {"Ba": {"effective_coordination_number": 4.85, "oxygen_bond_angstrom": 2.653, "share_of_its_oxygens_on_Si": 0.41, "share_of_its_oxygens_on_Hf": 0.59}, "Yb": {"effective_coordination_number": 4.89, "oxygen_bond_angstrom": 2.194, "share_of_its_oxygens_on_Si": 0.36, "share_of_its_oxygens_on_Hf": 0.55}}, "Si_O_Si_bridges": 44, "oxygens_on_one_Si": 8, "O_O_bonds": 0}, "structure_from_the_learned_potentials": {"cell_angstrom": [10.5, 10.5, 29.0], "elements": "Si Si Si O O Si O Si O O O O O Si O Si O Si O O O Si O O Si O O O O O Si Si Si O Si Si O Si O O O O Si O Si O O O O O Si Si O O O Si Si O O O Si O O Si O O O O O O O O Hf O O O Hf O O O O O O O O O O O Hf Hf O O O O Hf O Hf Hf Hf Hf Hf O O O O Hf O Hf O Hf Hf O O O O Hf O O Hf O Hf Hf Hf O O Hf Hf O Hf Hf O O O O Hf O O O O O O O O O O Ba Yb Ba O Ba O O O Ba O Ba O O O Ba Yb", "tags": "10000010011110101010001000001111110011000001101000111111111011110110100012221221221222211111122111212121121212221121112221122111221221211122122111111111111111111", "positions_angstrom": [[10.407, 6.372, 13.61], [4.351, 6.326, 8.751], [2.448, 8.462, 7.902], [2.838, 4.144, 6.062], [7.627, 9.33, 5.204], [5.653, 1.527, 7.651], [5.006, 0.928, 9.004], [7.677, 0.293, 5.898], [6.146, 0.677, 6.332], [0.98, 2.697, 15.063], [5.808, 7.259, 11.589], [3.977, 6.1, 10.324], [3.343, 8.1, 12.053], [7.079, 5.138, 6.004], [7.244, 9.398, 10.572], [1.261, 4.443, 6.312], [1.828, 3.974, 10.305], [0.442, 7.311, 6.252], [3.504, 10.306, 10.882], [1.574, 8.473, 6.518], [0.241, 3.421, 5.51], [9.214, 2.897, 5.827], [9.642, 5.937, 12.193], [8.537, 1.519, 5.168], [8.112, 7.9, 5.834], [5.745, 7.101, 8.592], [7.882, 7.853, 7.455], [10.353, 6.924, 7.703], [7.664, 4.303, 11.695], [9.468, 9.969, 11.874], [0.146, 7.588, 9.167], [8.802, 9.874, 10.384], [4.255, 6.808, 11.791], [0.629, 6.277, 9.967], [7.291, 6.694, 8.444], [4.309, 4.074, 6.74], [5.444, 9.678, 12.464], [6.548, 8.675, 11.869], [3.362, 9.729, 8.25], [4.557, 2.524, 7.053], [8.149, 4.062, 5.443], [8.451, 0.153, 7.316], [8.473, 1.536, 8.185], [9.512, 8.626, 9.64], [3.497, 0.379, 9.4], [7.405, 5.312, 7.596], [1.452, 8.519, 9.153], [3.285, 7.091, 7.816], [7.002, 2.208, 8.254], [9.685, 7.836, 5.4], [3.812, 9.646, 12.312], [8.726, 5.25, 10.995], [8.024, 6.328, 9.875], [1.534, 6.352, 13.501], [1.255, 2.035, 12.006], [9.059, 9.151, 13.262], [2.278, 2.505, 10.887], [8.865, 0.866, 9.655], [3.259, 10.277, 13.663], [4.376, 4.826, 8.175], [2.953, 6.25, 14.34], [4.039, 5.826, 13.068], [9.68, 4.256, 10.05], [0.66, 4.7, 9.507], [0.984, 4.418, 7.931], [2.42, 1.58, 9.468], [3.765, 2.67, 11.499], [9.368, 2.627, 7.425], [10.07, 7.999, 13.819], [7.318, 6.586, 5.27], [1.026, 5.926, 5.674], [5.529, 4.662, 5.815], [1.072, 9.799, 19.609], [3.705, 6.4, 22.01], [6.192, 1.154, 23.769], [3.705, 9.9, 22.012], [6.399, 2.88, 19.725], [6.235, 6.4, 21.812], [0.988, 6.396, 21.833], [2.325, 4.628, 20.09], [6.191, 4.652, 23.766], [3.393, 1.146, 23.83], [4.997, 6.366, 18.198], [8.632, 8.148, 23.832], [0.947, 4.647, 23.789], [6.192, 8.157, 23.762], [8.962, 2.893, 22.018], [2.505, 6.373, 18.192], [6.424, 9.932, 19.552], [1.068, 6.406, 19.703], [5.059, 8.151, 20.169], [3.518, 0.919, 16.272], [2.318, 9.436, 17.917], [6.234, 9.907, 21.808], [2.244, 6.397, 23.413], [4.851, 9.823, 18.135], [3.835, 1.212, 18.2], [6.475, 6.435, 19.631], [10.079, 1.145, 22.312], [8.968, 4.596, 18.714], [7.485, 9.898, 23.397], [7.442, 10.482, 17.74], [0.989, 9.898, 21.832], [10.428, 5.874, 17.984], [7.559, 4.673, 20.153], [2.244, 2.896, 23.412], [6.251, 9.466, 15.424], [10.076, 4.645, 22.315], [5.047, 4.617, 20.169], [7.485, 6.398, 23.399], [2.244, 9.897, 23.413], [8.961, 9.896, 22.016], [10.364, 8.085, 20.067], [10.353, 1.217, 20.154], [6.236, 2.896, 21.81], [1.197, 2.89, 19.683], [10.241, 10.123, 18.128], [4.979, 3.005, 18.126], [7.484, 2.894, 23.399], [3.392, 8.147, 23.829], [4.823, 4.65, 22.293], [9.015, 1.258, 18.402], [3.661, 8.068, 18.65], [0.989, 2.892, 21.83], [3.707, 2.899, 22.014], [3.691, 4.722, 18.65], [7.426, 0.537, 15.704], [2.882, 4.968, 15.341], [4.822, 8.151, 22.291], [4.824, 1.15, 22.292], [5.05, 1.178, 20.039], [0.948, 8.149, 23.79], [8.631, 4.644, 23.83], [2.405, 3.286, 17.893], [10.078, 8.148, 22.315], [7.721, 3.043, 18.13], [7.586, 1.158, 19.94], [10.319, 4.659, 20.249], [0.948, 1.149, 23.79], [8.634, 1.144, 23.831], [3.45, 7.576, 15.093], [8.962, 6.397, 22.02], [3.391, 4.649, 23.828], [7.46, 8.194, 19.425], [9.135, 1.418, 16.379], [0.876, 0.271, 15.839], [4.245, 9.516, 15.524], [3.35, 2.506, 14.078], [10.004, 5.412, 14.841], [5.696, 3.566, 10.424], [2.296, 1.139, 19.484], [7.636, 5.892, 17.897], [8.916, 10.296, 14.37], [6.406, 4.32, 16.121], [7.697, 8.346, 12.935], [9.711, 2.667, 13.244], [2.351, 8.114, 20.11], [6.468, 2.092, 15.08], [10.315, 3.038, 18.179], [8.909, 8.002, 17.304], [1.006, 4.307, 16.323]]}, "structure_after_r2SCAN": {"cell_angstrom": [10.5, 10.5, 29.0], "elements": "Si Si Si O O Si O Si O O O O O Si O Si O Si O O O Si O O Si O O O O O Si Si Si O Si Si O Si O O O O Si O Si O O O O O Si Si O O O Si Si O O O Si O O Si O O O O O O O O Hf O O O Hf O O O O O O O O O O O Hf Hf O O O O Hf O Hf Hf Hf Hf Hf O O O O Hf O Hf O Hf Hf O O O O Hf O O Hf O Hf Hf Hf O O Hf Hf O Hf Hf O O O O Hf O O O O O O O O O O Ba Yb Ba O Ba O O O Ba O Ba O O O Ba Yb", "tags": "10000010011110101010001000001111110011000001101000111111111011110110100012221221221222211111122111212121121212221121112221122111221221211122122111111111111111111", "positions_angstrom": [[10.324, 6.447, 13.542], [4.351, 6.326, 8.751], [2.448, 8.462, 7.902], [2.838, 4.144, 6.062], [7.627, 9.33, 5.204], [5.653, 1.527, 7.651], [4.979, 0.937, 8.993], [7.677, 0.293, 5.898], [6.146, 0.677, 6.332], [0.914, 2.929, 14.81], [5.749, 7.285, 11.553], [3.944, 6.099, 10.31], [3.282, 8.132, 11.975], [7.079, 5.138, 6.004], [7.234, 9.406, 10.479], [1.261, 4.443, 6.312], [1.803, 3.998, 10.299], [0.442, 7.311, 6.252], [3.307, 10.34, 10.804], [1.574, 8.473, 6.518], [0.241, 3.421, 5.51], [9.214, 2.897, 5.827], [9.645, 6.097, 12.072], [8.537, 1.519, 5.168], [8.112, 7.9, 5.834], [5.745, 7.101, 8.592], [7.882, 7.853, 7.455], [10.353, 6.924, 7.703], [7.661, 4.385, 11.711], [9.47, 9.931, 11.805], [0.149, 7.599, 9.163], [8.796, 9.873, 10.332], [4.196, 6.838, 11.765], [0.66, 6.294, 9.945], [7.291, 6.694, 8.444], [4.309, 4.074, 6.74], [5.355, 9.766, 12.219], [6.478, 8.718, 11.769], [3.362, 9.729, 8.25], [4.557, 2.524, 7.053], [8.149, 4.062, 5.443], [8.451, 0.153, 7.316], [8.473, 1.536, 8.185], [9.506, 8.646, 9.562], [3.438, 0.428, 9.345], [7.405, 5.312, 7.596], [1.451, 8.53, 9.144], [3.285, 7.091, 7.816], [7.002, 2.208, 8.254], [9.685, 7.836, 5.4], [3.714, 9.698, 12.213], [8.712, 5.313, 10.973], [8.021, 6.378, 9.861], [1.456, 6.384, 13.565], [1.119, 1.987, 11.844], [8.976, 9.18, 13.188], [2.191, 2.478, 10.792], [8.874, 0.881, 9.641], [3.157, 10.358, 13.536], [4.376, 4.826, 8.175], [2.911, 6.361, 14.353], [3.967, 5.879, 13.063], [9.644, 4.31, 10.017], [0.644, 4.72, 9.5], [0.984, 4.418, 7.931], [2.367, 1.633, 9.317], [3.695, 2.612, 11.379], [9.368, 2.627, 7.425], [9.992, 8.063, 13.801], [7.318, 6.586, 5.27], [1.026, 5.926, 5.674], [5.529, 4.662, 5.815], [0.743, 10.052, 19.178], [3.357, 6.694, 21.55], [5.844, 1.448, 23.309], [3.357, 10.193, 21.551], [6.117, 3.196, 19.291], [5.886, 6.694, 21.352], [0.639, 6.69, 21.373], [1.984, 4.901, 19.594], [5.843, 4.945, 23.306], [3.044, 1.44, 23.37], [4.682, 6.665, 17.78], [8.284, 8.442, 23.372], [0.598, 4.94, 23.329], [5.844, 8.45, 23.302], [8.613, 3.187, 21.557], [2.184, 6.641, 17.786], [6.087, 10.233, 19.127], [0.742, 6.676, 19.274], [4.729, 8.431, 19.737], [3.311, 1.159, 15.966], [1.963, 9.635, 17.477], [5.886, 10.201, 21.348], [1.895, 6.691, 22.952], [4.536, 10.064, 17.719], [3.51, 1.612, 17.864], [6.143, 6.744, 19.199], [9.731, 1.439, 21.852], [8.656, 4.917, 18.281], [7.136, 10.192, 22.937], [7.136, 10.838, 17.3], [0.64, 10.192, 21.371], [10.122, 6.168, 17.569], [7.229, 4.975, 19.703], [1.895, 3.189, 22.952], [6.087, 9.696, 15.037], [9.728, 4.938, 21.855], [4.708, 4.917, 19.712], [7.136, 6.692, 22.939], [1.895, 10.191, 22.953], [8.613, 10.19, 21.555], [10.02, 8.365, 19.596], [9.991, 1.546, 19.701], [5.888, 3.19, 21.349], [0.885, 3.139, 19.296], [9.929, 10.451, 17.694], [4.747, 3.33, 17.671], [7.136, 3.188, 22.938], [3.044, 8.441, 23.368], [4.475, 4.943, 21.833], [8.713, 1.582, 17.959], [3.316, 8.318, 18.257], [0.641, 3.185, 21.37], [3.359, 3.192, 21.553], [3.403, 5.012, 18.186], [7.176, 0.818, 15.307], [2.913, 5.117, 15.407], [4.474, 8.445, 21.831], [4.476, 1.443, 21.832], [4.724, 1.492, 19.584], [0.6, 8.442, 23.329], [8.282, 4.938, 23.37], [2.203, 3.387, 17.585], [9.729, 8.441, 21.854], [7.463, 3.351, 17.702], [7.257, 1.466, 19.481], [9.983, 4.943, 19.809], [0.6, 1.443, 23.329], [8.286, 1.438, 23.371], [3.388, 7.743, 14.99], [8.614, 6.691, 21.56], [3.042, 4.943, 23.367], [7.108, 8.517, 18.973], [8.86, 1.786, 15.904], [0.714, 0.437, 15.509], [4.117, 9.719, 15.442], [3.312, 2.672, 13.944], [9.784, 5.427, 14.654], [5.702, 3.482, 10.503], [1.951, 1.347, 19.106], [7.316, 6.202, 17.475], [8.754, 10.356, 14.234], [6.144, 4.617, 15.707], [7.621, 8.374, 12.842], [9.578, 2.763, 13.199], [2.007, 8.392, 19.699], [6.202, 2.328, 14.553], [10.071, 3.367, 17.729], [8.602, 8.327, 16.924], [0.777, 4.474, 16.112]]}, "run_times": ["melt and quench of 2 cells with the learned potential PET-MAD, 64 runs (161 atoms): 2,278 to 5,481 s each on 4 vCPUs (AMD EPYC, Intel Xeon).", "r²SCAN relaxation in VASP, 127 runs (161 atoms): 1,347 to 9,140 s each on 16 vCPUs (AMD EPYC, Intel Xeon).", "HSE06 single point in VASP, 4 runs (161 atoms): 1,898 to 2,344 s each on 16 vCPUs (AMD EPYC)."]}